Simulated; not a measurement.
{"formula": "LiTlSnBr6", "space_group": "P-31c", "property": "band gap", "method": {"name": "HSE06, without phonons or spin–orbit coupling, but for the values that name the coupling", "program": "dft", "known_error": "In our tests on 31 oxides and halides of Zn, Cd, Ga, In, Ge, Sn or Sb, HSE06's gap was nearly always narrower than the measured one, by 0.55 eV on average."}, "notes": ["HSE06's band edges were sought on its k-mesh, at points where the ground state's bands lie at or near their edges, and where its own levels pointed to a narrower gap. So a place that symmetry doesn't fix is usually taken from those bands, and is only rough.", "The change that spin–orbit coupling makes to the gap is from HSE06 made self-consistent with it.", "In our tests on five halides of Tl or Pb, HSE06's gap with the coupling was 0.4 to 1.0 eV narrower than the measured one.", "Coordinates of k are in the reciprocal axes of the conventional cell."], "values": {"band_gap_eV": 2.2, "gap_type": "indirect", "valence_top_at": "near k = (0.33, 0.33, 0.33)", "conduction_bottom_at": "Γ", "least_direct_gap_eV": 2.34, "least_direct_gap_at": "near k = (0.33, 0.33, 0.33)", "band_gap_with_spin_orbit_eV": 2.17, "least_direct_gap_with_spin_orbit_eV": 2.29}, "structure": {"cell": {"a": 6.912, "c": 14.061}, "sites": [["Li", "2c", "1/3", "2/3", 0.25], ["Tl", "2b", 0, 0, 0], ["Sn", "2d", "2/3", "1/3", 0.25], ["Br", "12i", 0.0095, 0.3739, 0.6415]], "relaxed_in": "r²SCAN+rVV10", "starting_structure": "a calculated one from the Alexandria database"}, "ground_state": {"method": "r²SCAN+rVV10", "program": "dft", "energy_above_hull_meV_per_atom": 51, "band_gap_eV": 1.69, "band_gap_with_spin_orbit_eV": 1.66, "magnetic_order": "none"}, "run_times": {"this_property": ["HSE06 single point with band energies (18 atoms, 32 k-points, bands at 1 k-point): 31 s on 32 vCPUs (Intel Xeon).", "HSE06 single point with band energies (18 atoms, 12 k-points, bands at 1 k-point): 16 s on 16 vCPUs (Intel Xeon).", "HSE06+SOC single point with band energies (18 atoms, 12 k-points, bands at 1 k-point): 1.8 min on 32 vCPUs (Intel Xeon).", "Together these used 79 vCPU-minutes."]}}